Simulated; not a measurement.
{"formula": "Cu2AlBSe4", "space_group": "I-4", "property": "point defect", "of": {"defect": "Al on Cu's site", "site": ["Cu", "2a", 0, 0, 0]}, "method": {"name": "r²SCAN supercell at one k-point, searched from several starting structures in PBEsol, corrected for its size, and set against HSE06's band edges", "program": "VASP 6.6.1, with our DFT code for the band edges and the permittivity, and pydefect 0.10.1 for the correction"}, "notes": ["This Al has its usual valence at a charge of +2, so at −2 the last electrons may be trapped on the host's atoms beside it. Only the nearest neighbours are listed, so longer bonds may be left out.", "The remaining notes are on the crystal's structure and ground state.", "r²SCAN puts Cu's and Ag's filled d levels too high, so such a compound's gap is typically 0.6 to 1.1 eV too narrow, and can close."], "caution": "Some of these results are doubtful; see the notes after them.", "values": {"stable_charges": null, "transition_levels": null, "formation_energy_with_fermi_level_at_valence_band_top_eV": null, "formation_energy_with_fermi_level_in_mid_gap_eV": null}, "structure": {"cell": {"a": 5.424, "c": 10.442}, "sites": [["Cu", "2a", 0, 0, 0], ["Cu", "2c", 0, 0.5, 0.25], ["Al", "2b", 0, 0, 0.5], ["B", "2d", 0, 0.5, 0.75], ["Se", "8g", 0.222, 0.2754, 0.8645]], "relaxed_in": "r²SCAN", "starting_structure": "a calculated one from the Open Quantum Materials Database"}, "ground_state": {"method": "r²SCAN", "program": "our DFT code", "energy_above_hull_meV_per_atom": 35, "magnetic_order": "none"}, "notes_on_the_results": {"notes": ["Charges from +2 to −4 were calculated, in a supercell of 48 atoms whose images lie 10.0 Å apart. There, at one mean-value k-point, away from Γ, VASP relaxed 26 defect structures with PBEsol, and then, with r²SCAN, the best at each charge that the defect held. A relaxation stops, often at its first step in the second functional, once it is predicted to gain under 4 meV more in the first or 8 meV in the second, and that gain is counted. One that runs out of steps may have up to 50 meV left. The size correction (after Kumagai and Oba) uses a static permittivity of 9.5. Of two sites it is on the one that is lowest at a charge of +2, by 0.10 eV in PBEsol. Its other charges were started only there, and on another site its levels may differ.", "The band edges are HSE06's, by our DFT code, 2.6 eV apart. Aligned by the mean electrostatic potential, HSE06's valence-band top lies 0.63 eV below r²SCAN's, and its conduction-band bottom 0.16 eV above r²SCAN's, whose gap is 1.84 eV with the supercell's settings. Unless it is said below, a deep level stays put while those edges move, so its depth changes by that edge's shift.", "The defect's levels aren't settled, since at a charge of −4 the whole cell rearranged. Started from the same rearrangement, the perfect supercell gains nothing that matters in PBEsol, so the rearrangement is the defect's own, and reaches too far for this cell.", "The study goes on without counting those runs of the defect, so none of the numbers below is settled. As the Fermi level rises through the gap, the defect's charge goes from +2 to 0, then −1, then −2. (+2/0) lies 1.36 eV above the valence-band top and 1.27 eV below the conduction-band bottom. It takes more than one electron at once (negative U), and there the charge +1 lies 0.34 eV higher. (0/−1) lies 2.40 eV above the valence-band top and 0.24 eV below the conduction-band bottom. (−1/−2) lies 2.46 eV above the valence-band top and 0.17 eV below the conduction-band bottom.", "At a charge of +2, it has 4 Se at 2.41 Å, where Cu had 4 Se at 2.38 Å. At a charge of 0, it has 1 Cu at 2.36 Å, 4 Se at 2.43 to 2.87 Å and 1 Al at 2.81 Å, where Cu had 4 Se at 2.38 Å, and lies 0.8 Å off the site, and one Cu atom has moved 1.0 Å towards the defect's site. At a charge of −1, with one unpaired electron and 57% of the atoms' spin on one B, two Al and two Se, it has 1 Cu at 2.37 Å, 4 Se at 2.41 to 2.80 Å and 1 Al at 2.82 Å, where Cu had 4 Se at 2.38 Å, and lies 0.8 Å off the site, and one Cu atom has moved 0.9 Å towards the defect's site. At a charge of −2, it has 1 Cu at 2.37 Å, 4 Se at 2.47 to 2.76 Å and 2 Al at 2.51 to 2.86 Å, where Cu had 4 Se at 2.38 Å, and lies 0.7 Å off the site, and one Al atom has moved 1.2 Å towards the defect's site.", "Formation energy, not settled: 3.47 eV with the Fermi level in mid-gap (0.83 eV at the valence-band top and 3.14 eV at the conduction-band bottom), under the conditions of growth that favour the defect most, with chemical potentials, counted from the elements at 0 K, of −2.47 eV for Al and −0.33 eV for Cu, in equilibrium with solid BSe from our own calculations, solid CuAlSe₂ from the Materials Project and solid Cu₃BSe₄ from Alexandria. These energies put the crystal 35 meV per atom above its competing phases of other formulas, so it is taken as level with them, which narrows the chemical potentials' range or fixes them.", "At a charge of +1 the defect can capture an electron from the conduction-band bottom, which frees 1.61 eV. Its luminescence isn't settled, since its levels aren't, so these numbers are only for information. The atoms then move, by 3.4 amu^½ Å in mass-weighted distance, and give 0.57 eV to phonons, so the emission peaks at 1.04 eV. Of that relaxation, 0.04 eV is the correction for the cell's size, mostly for the ions' polarisation beyond it. The motion and its forces are only those within the cell. By the forces that set off that motion, the phonons' mean energy is 26 meV, and so the Huang–Rhys factor is 22. That makes the band 0.29 eV wide at half its height in the cold, and 0.42 eV at 300 K. The two states' parabolas cross 0.47 eV up, which is the classical barrier to capture without light. Any error in HSE06's gap passes into these energies. This capture is at the level (+1/0), 1.02 eV above the valence-band top and 1.61 eV below the conduction-band bottom. That isn't among the levels above, since the state at a charge of +1 misses being stable by 0.34 eV where it comes nearest. In that state, with one unpaired electron and 44% of the atoms' spin on one Cu, one Se and one Al, it has 4 Se at 2.40 to 2.64 Å and 1 Cu at 2.62 Å, where Cu had 4 Se at 2.38 Å, and lies 0.5 Å off the site, and one Cu atom has moved 0.9 Å towards the defect's site.", "At a charge of −4 at least one starting structure didn't settle, or rearranged the whole cell, and is left out. That near the conduction-band bottom, and at so high a charge, (−1/−2) may not lie in the gap at all, given the error of the correction for the cell's size.", "These further numbers aren't settled. Another state at a charge of −4 isn't counted, since the whole cell rearranged. If it is counted, then by r²SCAN's own states, at +2, +1, 0, −1, −2, −3 and −4, the uncounted state at a charge of −4 misses being stable by 0.25 eV."], "on_the_method": {"known_error": "This sort of defect wasn't checked systematically, but donors' levels deeper than 0.1 eV were 0.4 eV from measured ones on average, and anion vacancies' 0.6 eV; formation energies were 0.5 eV off for Schottky and Frenkel pairs, nearly all in halides, and a like calculation of neutral oxygen vacancies was 0.8 eV off."}}, "run_times": {"this_property": ["Our DFT code, r²SCAN single point (8 atoms, 75 k-points): 7 s on 4 vCPUs (AMD EPYC).", "Our DFT code, HSE06 single point with band energies (8 atoms, 75 k-points, bands at 3 k-points): 53 s on 16 vCPUs (AMD EPYC).", "Our DFT code, r²SCAN single point with band energies (8 atoms, 128 k-points, bands at 4 k-points): 8 s on 4 vCPUs (AMD EPYC).", "Our DFT code, r²SCAN DFPT Γ-point phonons, permittivity and Born charges with their ground state (8 atoms, 5×5×5 k-mesh, further k-points of its own for the field's response): 35 s on 16 vCPUs (AMD EPYC).", "pydefect, finite-size charge corrections, 30 runs: 2 to 3 s each on 4 vCPUs (AMD EPYC), summing to 63 s.", "Its runs, timed or not, include those on the perfect crystal, and any on an element, but not those behind its hull of competing phases."]}}